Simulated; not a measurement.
{"formula": "Na3BN2", "space_group": "P2_1/c", "property": "refractive index and optical absorption", "method": {"name": "r²SCAN by independent particles, moved to HSE06's gap, without excitons, local fields, phonons or spin–orbit coupling", "program": "our DFT code", "known_error": "In our tests on 54 crystals with direct gaps over 1.2 eV, it missed the refractive index measured below the gap by 3% on average, while Abbe numbers were about a quarter too high, and absorption near the edge was often only half the measured."}, "notes": ["Local fields, which are strong in a molecule or a molecular ion, would lower the index most along its bonds, and can halve the birefringence.", "The onsets share the error of HSE06's gap. In our tests on 150 semiconductors to which it gave 1 to 4 eV, HSE06 missed the measured gap by 0.3 eV on average, and was up to about 1 eV too narrow in ionic ones.", "The remaining notes are on the crystal's structure and ground state.", "The gap in r²SCAN is typically 20 to 30% too narrow, by our tests."], "structure": {"cell": {"a": 5.679, "b": 7.887, "c": 7.819, "beta": 111.3}, "sites": [["Na", "4e", 0.24, 0.0206, 0.378], ["Na", "4e", 0.2513, 0.032, 0.9917], ["Na", "4e", 0.258, 0.7084, 0.1865], ["B", "4e", 0.2141, 0.178, 0.6764], ["N", "4e", 0.0097, 0.2204, 0.1296], ["N", "4e", 0.4173, 0.075, 0.7236]], "relaxed_in": "r²SCAN", "starting_structure": "a measured one from the Crystallography Open Database"}, "values": {"refractive_index_at_long_wavelengths": 1.77, "electronic_permittivity": 3.12, "refractive_index_at_589_nm": 1.81, "refractive_index_at_589_nm_by_polarisation": {"at 3° from c": 1.72, "along b": 1.83, "nearly perpendicular to the bc plane": 1.89}, "birefringence_at_long_wavelengths": 0.157, "birefringence_at_589_nm": 0.169, "abbe_number": 24, "onset_of_direct_absorption_at_1_per_μm_eV": 3.85, "onset_above_band_gap_eV": 0.96, "onset_of_direct_absorption_at_10_per_μm_eV": 5.18, "direct_absorption_at_589_nm_per_μm": 0, "efficiency_of_an_ideal_solar_cell_0.5_μm_thick_by_direct_absorption_percent": 0.7}, "ground_state": {"method": "r²SCAN", "program": "our DFT code", "energy_above_hull_meV_per_atom": 0, "magnetic_order": "none"}, "notes_on_the_results": {"notes": ["Every transition is moved up by 0.69 eV, which makes the least direct gap 3.04 eV, as in HSE06. The band gap in HSE06 is 2.89 eV, and without phonons nothing is absorbed between the two.", "The transition across r²SCAN's least direct gap, at Γ, is weak: its Kane energy 2|p|²/m is 0.01 eV, as a mean over polarisations. The first transition at that point whose mean Kane energy is 1 eV or more lies 2.11 eV higher.", "Direct absorption that is under 1 per μm, but can still matter in a thick piece, begins at the least direct gap of 3.04 eV.", "Some polarisation reaches 1 per μm at 3.78 eV, and at 4.06 eV all of them do, a spread of 0.28 eV. The first polarisation lies at 13° from c and the last at 33° from a, 89° apart.", "Up to 10 eV, the mean ε₂, smoothed, has a peak of 6.0 at 7.3 eV.", "Sunlight (AM1.5G) offers 2.5 mA/cm² above the band gap of 2.89 eV, of which a film 500 nm thick on a mirror, with no reflection at its front, absorbs 0.3 by direct transitions. With only the radiative loss of a perfect absorber with that gap, a film's efficiency would be 0.7%.", "The remaining notes are on the crystal's structure and ground state.", "Only estimates put some other structures of this formula higher, so one may still be lower. They rest on stored DFT results in ABINIT's r²SCAN and our DFT code's r²SCAN+rVV10, shifted by a fit to the scale of our DFT code's r²SCAN. Only the shift depends on structures that a learned potential relaxed."]}, "run_times": {"this_property": ["Our DFT code, HSE06 single point with band energies (24 atoms, 36 k-points, bands at 6 k-points): 42 s on 16 vCPUs (AMD EPYC).", "Our DFT code, r²SCAN single point with independent-particle optics, 2 runs (24 atoms, 48 k-points): 24 s (1 k-point for the optics, 34 empty bands) and 16 min (71 empty bands) on 4 vCPUs (AMD EPYC).", "Together these used 75 vCPU-minutes."]}}